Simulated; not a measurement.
{"formula": "CsLi2BS3", "space_group": "Pnma", "property": "large polarons", "method": {"name": "r²SCAN, by Fröhlich's model and Feynman's solution of it, from the band masses, the Born charges and the vibrations at Γ", "program": "dft", "known_error": "In our tests on six simple semiconductors and halides, the electrons' coupling lay within 20% of the value that follows from measurements in five (listed by Devreese, arXiv:cond-mat/0004497) and was half of it in CuCl (whose measured phonon we took from memory), and holes, edges of d or f bands and compounds of Pb, Bi or Po weren't tested."}, "notes": ["Masses are in electron masses, at the polar phonons' energy from each band edge, and α is the Fröhlich coupling. The model leaves out short-range forces, which can trap a carrier whatever its α.", "Here k is in the reciprocal vectors of the cell that is given.", "The remaining notes are on the crystal's structure and ground state.", "The gap in r²SCAN is typically 20 to 30% too narrow, by our tests."], "caution": "Some of these results are doubtful; see the notes after them.", "structure": {"cell": {"a": 10.023, "b": 8.005, "c": 8.074}, "sites": [["Cs", "4c", 0.0053, 0.25, 0.0578], ["Li", "8d", 0.1319, 0.038, 0.5356], ["B", "4c", 0.3316, 0.25, 0.846], ["S", "4c", 0.4596, 0.25, 0.0106], ["S", "8d", 0.23, 0.549, 0.2749]], "relaxed_in": "r²SCAN", "starting_structure": "a measured one from the Crystallography Open Database"}, "values": {"electron_frohlich_coupling": 4.54, "electron_polaron_binding_meV": 112, "electron_polaron_mass_m_e": 4.0, "hole_frohlich_coupling": 6.62, "hole_polaron_binding_meV": null, "hole_polaron_mass_m_e": null, "mean_longitudinal_polar_phonon_meV": 23}, "ground_state": {"method": "r²SCAN", "program": "dft", "energy_above_hull_meV_per_atom": 0, "magnetic_order": "none"}, "notes_on_the_results": {"notes": ["ε∞ is 3.42 and ε₀ is 7.63, and 1/ε∞ − 1/ε₀, as a mean over directions, is 0.161. The longitudinal polar modes that screen most lie between 8 and 101 meV. One mean stands for them only roughly.", "Electrons, at a point near k = (0, 0, 0.36): the conductivity mass is 1.1, and α uses ⟨√m⟩² = 1.1. Summed over the polar modes, α is 4.54, and with a mean phonon of 23 meV the length √(ħ/2mω) is 12.3 Å. The polaron is bound by 112 meV, and its mass is 4.0.", "Holes, at Γ: the conductivity mass is 2.0, and α uses ⟨√m⟩² = 2.3. Summed over the polar modes, α is 6.62, and with a mean phonon of 23 meV the length √(ħ/2mω) is 8.4 Å. The polaron is bound by 175 meV, and its mass is 58. With the band's anisotropy, the coupling is taken to add to the polaron's mass as α = 7.88 would in a round band. By direction and band, the masses run from about 1.1 to 6.2 or more, so one mass stands for them only roughly. The polaron's binding and mass count as no value, since so strongly coupled a carrier may well trap itself and hop, which a large polaron's model doesn't describe."]}, "run_times": {"this_property": ["r²SCAN DFPT Γ-point phonons, permittivity and Born charges with their ground state (28 atoms, 3×3×3 k-mesh, further k-points of its own for the field's response): 85 s on 16 vCPUs (Intel Xeon).", "r²SCAN single point with band energies, 2 runs (28 atoms, 3×3×3 k-mesh): 29 s (bands at 105 k-points) and 37 s (bands at 56 k-points) on 16 vCPUs (Intel Xeon).", "Together these used 40 vCPU-minutes."]}}